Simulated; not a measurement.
{"formula": "GaSnSe3", "space_group": "Cmc2_1", "property": "plasma frequency and Fermi velocity", "method": {"name": "r²SCAN+rVV10", "program": "The DFT code and BoltzTraP2 26.3.1", "known_error": "In our tests on 28 metals, its plasma frequencies missed the measured ones by 13% in the median and were mostly too high, most of all in the magnets Fe and FeSn, at 1.7 and 2.6 times the measured."}, "notes": ["BoltzTraP2 interpolated the bands from 375 irreducible k-points. The sums over the Fermi surface are at 300 K, without spin–orbit coupling. The plasma frequency is Drude's, unscreened. All electrons are taken to have one mean free path λ, which isn't calculated. Correlations that make electrons heavier are left out."], "values": {"plasma_frequency_eV": 2.0, "rms_fermi_velocity_1e5_m_per_s": 4.06, "resistivity_times_mean_free_path_1e-16_ohm_m2": 51.2, "lowest_plasma_frequency_eV": 0.9, "highest_plasma_frequency_eV": 2.42, "resistivity_times_mean_free_path_along_best_axis_1e-16_ohm_m2": 34.4, "resistivity_times_mean_free_path_along_worst_axis_1e-16_ohm_m2": 245}, "structure": {"cell": {"a": 3.882, "b": 20.573, "c": 6.619}, "sites": [["Ga", "4a", 0, 0.1198, 0], ["Sn", "4a", 0, 0.3365, 0.0608], ["Se", "4a", 0, 0.0956, 0.352], ["Se", "4a", 0, 0.2239, 0.8227], ["Se", "4a", 0, 0.4362, 0.3524]], "relaxed_in": "r²SCAN+rVV10", "starting_structure": "a calculated one from the Alexandria database"}, "ground_state": {"method": "r²SCAN+rVV10", "program": "dft", "energy_above_hull_meV_per_atom": 66, "magnetic_order": "none"}, "notes_on_the_results": {"notes": ["The plasma frequency is 2.42 eV along c, 2.31 along a and 0.90 along b, with a root mean square of 2.00. On their own k-mesh, these sums have 0.25 states per eV and atom at the Fermi level.", "The resistivity times λ is 34.4 × 10⁻¹⁶ Ω m² along c, 39.3 along a and 245 along b, with a harmonic mean of 51.2."]}, "run_times": {"this_property": ["r²SCAN+rVV10 single point with band energies, 5 runs (10 atoms, 200 k-points): from 16 s (bands at 62 k-points) to 38 s (bands at 320 k-points) on 16 vCPUs (AMD EPYC), summing to 2.5 min.", "BoltzTraP2, band interpolation and Boltzmann transport, 3 runs (10 atoms, 2 bands): from 3 s (62 irreducible k-points) to 3 s (375 irreducible k-points) on 4 vCPUs (AMD EPYC), summing to 9 s.", "Together these used 40 vCPU-minutes."]}}